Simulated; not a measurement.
{"formula": "Ti8C3ON3", "space_group": "R-3m", "property": "optical response and colour of a metal", "method": {"name": "r²SCAN", "program": "dft", "known_error": "In our tests on 21 metals, its reflectance near 633 nm missed the measured one by 4 percentage points in the median, but by 19 to 28 in copper, TiN and AuAl₂, and in an earlier test by 38 in VN."}, "notes": ["The spectrum is that of independent particles, without local fields or spin–orbit coupling. The free electrons' damping isn't calculated, but taken as 0.1 eV. The transitions between bands are smeared by 0.1 eV, and their lifetimes, which would smooth peaks and dips, are left out.", "A reflectance is a flat surface's at normal incidence, and the colour is that of its mirror reflection in daylight. They and ε are means over polarisations. The film is free-standing and has that mean ε, and the sunlight is AM1.5G. The sphere is far smaller than the wavelength, and a value for a range is a mean over photon energy.", "The lowest plasmon is taken as the first energy at which ε₁ rises through zero with an ε₂ under 2, or under 5 if that zero is sharp. The strongest peak of energy loss can lie far higher. Over 8 eV ε₁ often grazes zero, so the plasmon can be many eV wide, and another zero could have counted. Its energy hasn't been tested against measurement."], "structure": {"cell": {"a": 6.042, "c": 14.72}, "sites": [["Ti", "6c", 0, 0, 0.2485], ["Ti", "18h", 0.1652, 0.8348, 0.5824], ["C", "9d", 0.5, 0, 0.5], ["O", "3b", 0, 0, 0.5], ["N", "9e", 0.5, 0, 0]], "relaxed_in": "r²SCAN", "starting_structure": "a calculated one from the Alexandria database"}, "values": {"unscreened_plasma_energy_of_free_electrons_eV": 3.91, "least_unscreened_plasma_energy_over_polarisations_eV": 3.72, "polarisation_of_plasmon_and_onset": "none, as they are those of the mean ε", "lowest_plasmon_eV": 12.29, "interband_onset_eV": null, "reflectance_percent": {"450 nm": 38, "550 nm": 47, "633 nm": 52, "650 nm": 56}, "permittivity_at_633_nm": {"ε1": -3.5, "ε2": 12}, "interband_ε2": {"0.5 eV": 49, "0.75 eV": 44, "1 eV": 31, "1.25 eV": 25, "1.5 eV": 22, "2 eV": 13, "3 eV": 10, "5 eV": 7.5}, "plasmonic_quality_−ε1/ε2_at_633_nm": 0.28, "colour_CIELAB": {"L*": 74, "a*": 3, "b*": 10, "C*": 10}, "sunlight_absorbed_by_an_opaque_piece_percent": 44, "daylight_through_a_10_nm_film_percent": 37, "width_of_hyperbolic_range_eV": 0.0, "absorption_of_a_small_sphere_in_water_um2_per_um3": {"400 to 700 nm": 20, "700 to 1350 nm": 5.7}, "mean_interband_ε2_from_800_to_2500_nm": 33}, "ground_state": {"method": "r²SCAN", "program": "dft", "energy_above_hull_meV_per_atom": 75, "magnetic_order": "none"}, "notes_on_the_results": {"notes": ["The free electrons' plasma energy is 3.91 eV (4.0 across c and 3.7 along c). The mean ε₁ first rises through zero at 2.42 eV, but with an ε₂ of 9.8 that is too damped to count as a plasmon. The lowest zero that is sharp, or has little loss, is the plasmon at 12.29 eV.", "Up to 8 eV, the mean ε₂ of the transitions between bands has local peaks of 12 at 3.6 eV and 9.0 at 5.6 eV. It is already over 1 at 0.3 eV, the lowest energy that is looked at, so no onset is given. A clear window, in which it stays under 1 just above the plasmon, is looked for only where the plasmon lies under 5 eV.", "At 633 nm, depending on the polarisation, it reflects 50% across c and 56% along c, a contrast of 6 points.", "The absorption of a small sphere of it in water has no strong, clear peak between 0.5 and 5 eV, but rises to 43 μm² per μm³ by 5 eV. The sphere's plasmon needs ε₁ near −3.5 and a small ε₂.", "From 6.17 eV to 6.35 eV, ε₁ is negative for one polarisation and positive for another, and that is the widest of several such stretches. But to count as hyperbolic it has to be larger in size than ε₂ in both, and no such range is 0.05 eV wide. Within that stretch it comes nearest at 6.24 eV, where ε is 0.47 + 8.4i across c and −0.51 + 9.1i along c."]}, "run_times": {"this_property": ["r²SCAN single point with independent-particle optics (15 atoms, 7×7×7 k-mesh, 160 bands, k·p interpolation between the k-points): 61 s on 4 vCPUs (AMD EPYC)."]}}